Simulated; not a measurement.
{"formula": "La6Sb5S", "space_group": "C2/m", "property": "relaxed structure and formation energy", "method": {"name": "r²SCAN+rVV10", "program": "dft"}, "notes": ["A learned potential took the relaxation's first steps, and DFT finished it. No distortion of lower symmetry was looked for, except any that an order of spins or orbitals brings, so the crystal may be unstable against one.", "The values with spin–orbit coupling rest on a further run, with no atom moved. All the others leave it out.", "The hull is built from a list of measured and predicted phases of these elements, in the same method. Most of those were relaxed by a learned potential and then loosely by DFT, which in a few left the potential's cell as it was.", "The states at the Fermi level are averaged over about 0.1 eV.", "A label such as La1 counts that element's sites, in the structure's order.", "The formation energy is relative to double hcp La, rhombohedral Sb and orthorhombic S₈.", "Our list of phases has no other structure of this formula, so none was compared."], "structure": {"cell": {"a": 7.88, "b": 13.624, "c": 7.875, "beta": 109.46}, "sites": [["La", "4i", 0.2579, 0, 0.7474], ["La", "8j", 0.2434, 0.3379, 0.7444], ["Sb", "2a", 0, 0, 0], ["Sb", "4g", 0, 0.3299, 0], ["Sb", "4h", 0, 0.1661, 0.5], ["S", "2d", 0, 0.5, 0.5]], "relaxed_in": "r²SCAN+rVV10", "before_relaxation": {"source": "a calculated one from the Alexandria database", "space_group": "C2/m", "cell": {"a": 7.899, "b": 13.664, "c": 7.897, "beta": 109.49}, "sites": [["La", "4i", 0.2587, 0, 0.7474], ["La", "8j", 0.2429, 0.3382, 0.7438], ["Sb", "2a", 0, 0, 0], ["Sb", "4g", 0, 0.3294, 0], ["Sb", "4h", 0, 0.1661, 0.5], ["S", "2d", 0, 0.5, 0.5]]}}, "values": {"formation_energy_eV_per_atom": -1.663, "energy_above_hull_meV_per_atom": 15, "cohesive_energy_eV_per_atom": 5.2, "band_gap_eV": 0.0, "states_at_fermi_level_per_eV_per_atom": 0.23, "unenhanced_sommerfeld_coefficient_mJ_per_K2_per_mol_of_atoms": 0.54, "density_g_per_cm3": 6.14, "volume_Å3_per_atom": 33.21, "magnetic_order": "none", "formation_energy_with_spin_orbit_eV_per_atom": -1.667, "band_gap_with_spin_orbit_eV": 0.0, "states_at_fermi_level_with_spin_orbit_per_eV_per_atom": 0.23, "dimensions_of_bonding": 3, "is_polar": false, "nearest_neighbours_Å": {"La–S": 3.13, "La–Sb": 3.21}, "neighbours": {"La1": "1 S at 3.15 Å and 5 Sb (4 at 3.23 and 1 at 3.28 Å)", "La2": "1 S at 3.13 Å and 5 Sb (2 at 3.21, 2 at 3.22 and 1 at 3.26 Å)", "Sb1": "6 La (4 at 3.21 and 2 at 3.28 Å) [octahedron, angles 87 to 93°]", "Sb2": "6 La (2 at 3.21, 2 at 3.23 and 2 at 3.26 Å) [octahedron]", "Sb3": "6 La (4 at 3.22 and 2 at 3.23 Å) [octahedron]", "S": "6 La (4 at 3.13 and 2 at 3.15 Å) [SLa₆ octahedron]"}, "lowest_mixture_of_other_formulas": [{"formula": "LaSb", "space_group": "Fm-3m", "share_of_atoms": 0.833, "formation_energy_eV_per_atom": -1.52, "structure_is_from": "the Materials Project"}, {"formula": "LaS", "space_group": "Fm-3m", "share_of_atoms": 0.167, "formation_energy_eV_per_atom": -2.466, "structure_is_from": "the Materials Project"}], "energy_above_that_mixture_meV_per_atom": 15}, "notes_on_the_results": {"notes": ["The relaxed crystal is itself among the listed phases, one from Alexandria.", "No lower state came from starting with parallel spins."], "on_the_method": {"known_error": "On compounds with a large volume per atom in our tests, it missed measured formation enthalpies by 0.06 eV per atom and volumes by 1.7% on average. Its competing phases and elements may have used any of our builds. Put on one zero, their energies agreed within 0.13 meV per atom in nine of ten, but about one magnetic run in fifty ended in another state."}}, "run_times": {"relaxation_and_ground_state": ["The learned potential PET-MAD, first guess at the structure, which DFT may not use (12 atoms): 10 s on 4 vCPUs (Intel Xeon).", "r²SCAN+rVV10 single point (12 atoms, 3×3×3 k-mesh, spin-polarised): 22 s on 4 vCPUs (AMD EPYC).", "r²SCAN+rVV10 single point, 4 runs (12 atoms): from 7 s (84 k-points, light settings) to 18 s (252 k-points) on 16 vCPUs (AMD EPYC), summing to 53 s.", "r²SCAN+rVV10 relaxation (12 atoms, 96 k-points, 5 steps): 16 s on 16 vCPUs (AMD EPYC).", "r²SCAN+rVV10 single point with band energies (12 atoms, 5×5×5 k-mesh, bands at 189 k-points): 25 s on 16 vCPUs (AMD EPYC).", "r²SCAN+rVV10 single point with density of states (12 atoms, 60 k-points, 480-point k-mesh for the density of states): 21 s on 16 vCPUs (AMD EPYC).", "r²SCAN+rVV10+SOC single point with density of states (12 atoms, 60 k-points, 480-point k-mesh for the density of states): 89 s on 16 vCPUs (AMD EPYC).", "Together these used 57 vCPU-minutes."]}}